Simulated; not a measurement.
{"formula": "Ba5Ga4Se10", "space_group": "Fmm2", "property": "band gap", "method": {"name": "HSE06, without phonons or spin–orbit coupling, but for the values that name the coupling", "program": "dft", "known_error": "In our tests on 150 semiconductors to which it gave 1 to 4 eV, HSE06 missed the measured gap by 0.3 eV on average, and was up to about 1 eV too narrow in ionic ones."}, "notes": ["HSE06's band edges were sought on its k-mesh, at points where the ground state's bands lie at or near their edges, and where its own levels pointed to a narrower gap. So a place that symmetry doesn't fix is usually taken from those bands, and is only rough.", "Coordinates of k are in the reciprocal axes of the conventional cell."], "values": {"band_gap_eV": 2.84, "gap_type": "indirect, but nearly direct", "valence_top_at": "zone-boundary point k = (0, 0, 1)", "conduction_bottom_at": "near k = (0.52, 0.98, 0)", "least_direct_gap_eV": 2.85, "least_direct_gap_at": "near k = (0.52, 0.98, 0)", "band_gap_with_spin_orbit_eV": 2.81}, "structure": {"cell": {"a": 12.485, "b": 14.039, "c": 12.271}, "sites": [["Ba", "4a", 0, 0, 0], ["Ba", "8b", 0.25, 0.25, 0.099], ["Ba", "8d", 0.1443, 0, 0.3519], ["Ga", "8c", 0, 0.2509, 0.3438], ["Ga", "8d", 0.098, 0, 0.716], ["Se", "8c", 0, 0.1472, 0.1922], ["Se", "8c", 0, 0.1534, 0.4996], ["Se", "8d", 0.2465, 0, 0.5972], ["Se", "16e", 0.1524, 0.1416, 0.8372]], "relaxed_in": "r²SCAN+rVV10", "starting_structure": "a calculated one from the Materials Project"}, "ground_state": {"method": "r²SCAN+rVV10", "program": "dft", "energy_above_hull_meV_per_atom": 2, "band_gap_eV": 2.33, "magnetic_order": "none"}, "notes_on_the_results": {"notes": ["At their nearest, the two edges' k-points lie 0.24 Å⁻¹ apart.", "The gap with spin–orbit coupling is HSE06's, less the 0.03 eV that the coupling takes from the gap in r²SCAN on this structure."]}, "run_times": {"this_property": ["HSE06 single point with band energies (19 atoms, 16 k-points, bands at 2 k-points): 48 s on 16 vCPUs (AMD EPYC).", "r²SCAN single point, 2 runs (19 atoms): 17 s (16 k-points) and 43 s (75 k-points) on 4 vCPUs (AMD EPYC).", "r²SCAN single point with band energies, 3 runs (19 atoms, 16 k-points): from 21 s (bands at 28 k-points) to 29 s (bands at 50 k-points) on 16 vCPUs (AMD EPYC), summing to 74 s.", "r²SCAN+SOC single point with band energies (19 atoms, 16 k-points, with a search for the band edges over many further k-points): 2.3 min on 16 vCPUs (AMD EPYC).", "Together these used 73 vCPU-minutes.", "Of these, the runs added for a study of the band edges with spin–orbit coupling (methods run: r²SCAN, r²SCAN+SOC) used 60 vCPU-minutes.", "A calculation may also rest on runs that weren't added for it."]}}